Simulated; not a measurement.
{"formula": "Ag2BiSbS4", "space_group": "Imma", "property": "point defect", "of": {"defect": "S vacancy", "site": ["S", "8h", 0, 0.002, 0.7528]}, "method": {"name": "r²SCAN supercell at one k-point, searched from several starting structures in PBEsol, corrected for its size, and set against HSE06's band edges", "program": "VASP 6.6.1, with our DFT code for the band edges and the permittivity, and pydefect 0.10.1 for the correction", "known_error": "Seven anion vacancies' levels were 0.6 eV from measured ones on average; formation energies were 0.5 eV off for Schottky and Frenkel pairs, nearly all in halides, and a like calculation of neutral oxygen vacancies was 0.8 eV off."}, "notes": ["Only the nearest neighbours are listed, so longer bonds may be left out.", "The remaining notes are on the crystal's structure and ground state.", "r²SCAN puts Cu's and Ag's filled d levels too high, so such a compound's gap is typically 0.6 to 1.1 eV too narrow, and can close.", "With spin–orbit coupling a gap in r²SCAN is usually too narrow, so it needn't be nearer the real one than the gap without."], "caution": "Some of these results are doubtful; see the notes after them.", "structure": {"cell": {"a": 7.874, "b": 7.937, "c": 11.179}, "sites": [["Ag", "4a", 0, 0, 0], ["Ag", "4c", 0.25, 0.25, 0.25], ["Bi", "4b", 0, 0, 0.5], ["Sb", "4d", 0.25, 0.25, 0.75], ["S", "8h", 0, 0.002, 0.7528], ["S", "8i", 0.2445, 0.25, 0.999]], "relaxed_in": "r²SCAN", "starting_structure": "a calculated one from the Alexandria database"}, "values": {"host_band_gap_eV": 1.01, "stable_charges": [2, 0], "further_charges_may_be_stable": true, "transition_levels": [{"charges": "+2/0", "above_valence_band_eV": 0.41, "below_conduction_band_eV": 0.6}], "formation_energy_with_fermi_level_at_valence_band_top_eV": {"+2": -0.14, "+1": 0.62, "0": 0.69}, "formation_energy_with_fermi_level_in_mid_gap_eV": 0.69, "growth_for_these_energies": {"favours_the_defect": "most", "chemical_potentials_from_elements_at_0_K_eV": {"S": -0.47}, "in_equilibrium_with": ["the phases into which the crystal would decompose, in its place", "elemental Ag", "solid AgSbS₂ from the Materials Project", "solid Ag₃SbS₃ from the Materials Project"]}, "opposite_growth": {"chemical_potentials_from_elements_at_0_K_eV": {"S": 0.0}, "in_equilibrium_with": ["the phases into which the crystal would decompose, in its place", "elemental S"], "adds_to_formation_energy_eV": 0.47}, "capture_of_a_carrier": {"charge_before": 1, "captures": "hole", "zero_phonon_line_eV": 0.75, "relaxation_energy_eV": 0.42, "mean_phonon_energy_meV": 17, "huang_rhys_factor": 23.8, "classical_barrier_to_nonradiative_capture_eV": 0.07, "emission_peak_if_radiative_eV": null, "emission_width_at_300_K_eV": null}}, "ground_state": {"method": "r²SCAN", "program": "our DFT code", "energy_above_hull_meV_per_atom": 46, "magnetic_order": "none"}, "notes_on_the_results": {"notes": ["By its imaginary polar vibration the perfect crystal would distort at 0 K, and these numbers are for the undistorted form.", "Charges from +2 to 0 were calculated, in a supercell of 64 atoms whose images lie 11.2 Å apart. There, at one mean-value k-point, away from Γ, VASP relaxed nine defect structures with PBEsol, and then, with r²SCAN, the best at each charge that the defect held. A relaxation stops, often at its first step in the second functional, once it is predicted to gain under 4 meV more in the first or 8 meV in the second, and that gain is counted. One that runs out of steps may have up to 50 meV left. The size correction (after Kumagai and Oba) uses a static permittivity taken as 85 to over 200 by axis. In our DFT code's perturbation theory with r²SCAN a polar vibration is imaginary, at 45i cm⁻¹, so the crystal has no static permittivity of its own, and that vibration is taken as real and very soft. Of two sites it is on the one that is lowest at a charge of +2, by 0.21 eV in PBEsol. Its other charges were started only there, and on another site its levels may differ.", "Aligned by the mean electrostatic potential, HSE06's valence-band top lies 0.30 eV below r²SCAN's, and its conduction-band bottom 0.05 eV above r²SCAN's, whose gap is 0.65 eV with the supercell's settings. These values leave out spin–orbit coupling, which narrows the ground state's gap by 0.21 eV. Unless it is said below, a deep level stays put while those edges move, so its depth changes by that edge's shift.", "The level (+2/0) takes more than one electron at once (negative U), and there the charge +1 lies 0.34 eV higher.", "At a charge of +2, its 3 nearest Ag (at first 2.76 to 2.81 Å away) move about 0.05 Å outwards, its 2 nearest Sb (at first 2.78 Å away) move about 0.05 Å inwards, and its nearest Bi (at first 2.83 Å away) moves about 0.05 Å inwards. At a charge of 0, one Ag atom nearby moves 1.2 Å towards the site, and then has 2 S at 2.67 Å, 2 Ag at 2.71 to 3.04 Å, 1 Bi at 3.07 Å and 1 Sb at 3.18 Å, while one other Ag atom moves 1.2 Å towards the site.", "These energies put the crystal 46 meV per atom above its competing phases of other formulas, so it is taken as level with them, which narrows the chemical potentials' range or fixes them.", "At a charge of +1 the defect can capture a hole from the valence-band top, which frees 0.75 eV. The atoms then move, by 4.3 amu^½ Å in mass-weighted distance, and give 0.42 eV to phonons, so the emission peaks at 0.34 eV. Of that relaxation, 0.10 eV is the correction for the cell's size, mostly for the ions' polarisation beyond it. The motion and its forces are only those within the cell. By the forces that set off that motion, the phonons' mean energy is 17 meV, and so the Huang–Rhys factor is 24. That makes the band 0.20 eV wide at half its height in the cold, and 0.35 eV at 300 K. The two states' parabolas cross 0.07 eV up, which is the classical barrier to capture without light. Any error in HSE06's gap passes into these energies. This capture is at the level (+2/+1), 0.75 eV above the valence-band top and 0.26 eV below the conduction-band bottom. That isn't among the levels above, since the state at a charge of +1 misses being stable by 0.34 eV where it comes nearest. In that state, with one unpaired electron and 31% of the atoms' spin on one Bi, its 3 nearest Ag (at first 2.76 to 2.81 Å away) move about 0.05 Å outwards, its 2 nearest Sb (at first 2.78 Å away) move about 0.05 Å inwards, and its nearest Bi (at first 2.83 Å away) moves about 0.3 Å inwards. Stiff modes rule the phonons' mean energy, so the Huang–Rhys factor is a lower bound. By these energies so much of what the capture frees goes to phonons that it would hardly give light, so its peak and width are only for information. In our tests in GaN, this method's emission peaks were 0.15 to 0.9 eV too low.", "No run was made at a negative charge, since the search stops where PBEsol shows no level of the defect's own for more electrons, so such a state isn't ruled out.", "With the Fermi level less than 0.07 eV above the valence-band top its energy is below zero, so it would form until it had pushed the Fermi level back."]}, "run_times": {"this_property": ["Our DFT code, r²SCAN single point (16 atoms, 3×3×3 k-mesh): 14 s on 4 vCPUs (Intel Xeon).", "Our DFT code, HSE06 single point with band energies (16 atoms, 48 k-points, bands at 8 k-points): 2.1 min on 16 vCPUs (AMD EPYC).", "Our DFT code, HSE06 single point (16 atoms, 48 k-points): 65 s on 16 vCPUs (AMD EPYC).", "Our DFT code, r²SCAN single point with band energies (16 atoms, 4×4×4 k-mesh, bands at 4 k-points): 18 s on 4 vCPUs (Intel Xeon).", "Our DFT code, r²SCAN DFPT Γ-point phonons, permittivity and Born charges with their ground state (16 atoms, 48 k-points, 5×5×5 k-mesh for the density and further k-points of its own for the field's response): 3.7 min on 16 vCPUs (Intel Xeon).", "pydefect, finite-size charge corrections, 10 runs: 2 to 3 s each on 4 vCPUs, summing to 23 s.", "Its runs, timed or not, include those on the perfect crystal, and any on an element, but not those behind its hull of competing phases."]}}